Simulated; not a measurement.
{"formula": "(H3O)2SiF6·2H2O", "space_group": "P2_1/c", "property": "band gap", "method": {"name": "HSE06, without phonons or spin–orbit coupling, but for the values that name the coupling", "program": "dft", "known_error": "In our tests on crystals of molecules or rare-gas atoms, HSE06's gap was 2 to 4.6 eV narrower than our G₀W₀'s and 3.8 narrower than one measured band gap, though 0.3 above one edge of absorption."}, "notes": ["Coordinates of k are in the reciprocal axes of the conventional cell."], "values": {"band_gap_eV": 8.78, "gap_type": "indirect, but nearly direct", "valence_top_at": "zone-boundary point k = (0.5, 0, 0)", "conduction_bottom_at": "Γ", "least_direct_gap_eV": 8.79, "least_direct_gap_at": "Γ", "band_gap_with_spin_orbit_eV": 8.78}, "structure": {"cell": {"a": 5.916, "b": 9.765, "c": 6.307, "beta": 105.56}, "sites": [["H", "4e", 0.1715, 0.1142, 0.6519], ["H", "4e", 0.2147, 0.1234, 0.4131], ["H", "4e", 0.2587, 0.7344, 0.7595], ["H", "4e", 0.4054, 0.6367, 0.3581], ["H", "4e", 0.4269, 0.1929, 0.6352], ["Si", "2a", 0, 0, 0], ["O", "4e", 0.2939, 0.1117, 0.5717], ["O", "4e", 0.4078, 0.7193, 0.2713], ["F", "4e", 0.0388, 0.6031, 0.7262], ["F", "4e", 0.057, 0.1396, 0.1662], ["F", "4e", 0.2855, 0.5134, 0.5146]], "relaxed_in": "r²SCAN+rVV10", "starting_structure": "a calculated one from the Materials Project"}, "ground_state": {"method": "r²SCAN+rVV10", "program": "dft", "energy_above_hull_meV_per_atom": 0, "band_gap_eV": 7.33, "magnetic_order": "none"}, "notes_on_the_results": {"notes": ["Spin–orbit coupling doesn't change the gap in r²SCAN on this structure, and so is taken not to change HSE06's."]}, "run_times": {"this_property": ["HSE06 single point with band energies (42 atoms, 20 k-points, bands at 7 k-points): 21 s on 16 vCPUs (AMD EPYC).", "r²SCAN single point, 2 runs (42 atoms): 6 s (36 k-points) and 9 s (120 k-points) on 16 vCPUs (AMD EPYC).", "r²SCAN single point with band energies, 2 runs (42 atoms, 36 k-points): 7 s (bands at 21 k-points) and 17 s (bands at 87 k-points) on 16 vCPUs (AMD EPYC).", "r²SCAN+SOC single point with band energies (42 atoms, 36 k-points, with a search for the band edges over many further k-points): 16 s on 16 vCPUs (AMD EPYC).", "Together these used 20 vCPU-minutes.", "Of these, the runs added for a study of the band edges with spin–orbit coupling (methods run: r²SCAN, r²SCAN+SOC) used 15 vCPU-minutes.", "A calculation may also rest on runs that weren't added for it."]}}